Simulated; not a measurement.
{"formula": "NaTlIBr", "space_group": "R3m", "property": "orbital make-up of the electronic states", "method": {"name": "r²SCAN+rVV10, with Löwdin's projections of the states", "program": "our DFT code", "known_error": "In our tests on 61 crystals, our DFT code and VASP agreed within 0.05 eV on a centre and 1 point on a share nine times in ten, but another choice of orbitals often changes a share by 10 to 60% of itself, and typically moves a centre by 0.1 eV, or by 0.3 for an early metal's d and 0.7 for a metal's p."}, "notes": ["Our DFT code projects the states on free atoms' orbitals, made orthogonal by Löwdin's method, and our own script averages over energy, so counts and shares are approximate.", "A shell's centre is the mean energy of the middle 80% of its filled states, over all its element's atoms, and its marks are the means around their 10% and 90% points. Its count includes its share of the bonds, so a formally empty shell has one too.", "Energies are from the valence-band top, and states are counted down to −17 eV. A shell may have gaps between its marks, so its centre is a mean and needn't be a level. Weight in a distant band can pull a mark far out, and the centre too.", "The shares of the highest filled and the lowest empty state are means over any states that are degenerate with them. Those within 0.3 eV can differ, since a flatter band nearby can outweigh that state.", "The rest of the states lies in shells that aren't named, such as most elements' outer s, or in no orbital, as between the atoms. Most metals' empty p shells aren't projected on, so their neighbours' counts and shares take in part of that weight.", "These states are calculated without spin–orbit coupling, which would split Br 4p, I 5p and Tl 6p.", "The remaining notes are on the crystal's structure and ground state.", "Without spin–orbit coupling, the gap in r²SCAN+rVV10 of a halide of Tl or Pb is typically about 10% too narrow.", "With spin–orbit coupling a gap in r²SCAN+rVV10 is usually too narrow, so it needn't be nearer the real one than the gap without."], "structure": {"cell": {"a": 4.407, "c": 24.01}, "sites": [["Na", "3a", 0, 0, 0], ["Tl", "3a", 0, 0, 0.1569], ["I", "3a", 0, 0, 0.5856], ["Br", "3a", 0, 0, 0.3978]], "relaxed_in": "r²SCAN+rVV10", "starting_structure": "a calculated one from the Alexandria database"}, "values": {"filled_shells": {"Tl 6s": {"electrons_per_atom": 1.9, "centre_eV": -3.96, "lower_mark_eV": -5.0, "upper_mark_eV": -0.5}, "Tl 6p": {"electrons_per_atom": 0.9, "centre_eV": null, "lower_mark_eV": null, "upper_mark_eV": -1.2}, "I 5p": {"electrons_per_atom": 5.4, "centre_eV": -1.31, "lower_mark_eV": -2.8, "upper_mark_eV": -0.5}, "Br 4p": {"electrons_per_atom": 5.6, "centre_eV": -1.83, "lower_mark_eV": -2.8, "upper_mark_eV": -0.9}}, "shares_within_0.3_eV_of_the_valence_band_top_percent": {"I 5p": 50, "Br 4p": 27, "Tl 6s": 20, "Tl 6p": 1, "the rest": 1}, "shares_within_0.3_eV_of_the_conduction_band_bottom_percent": {"Tl 6p": 74, "I 5p": 9, "Br 4p": 6, "the rest": 10}, "shares_of_the_highest_filled_state_percent": {"I 5p": 43, "Br 4p": 33, "Tl 6s": 22, "Tl 6p": 1, "the rest": 1}, "shares_of_the_lowest_empty_state_percent": {"Tl 6p": 72, "I 5p": 10, "Br 4p": 4, "the rest": 14}}, "ground_state": {"method": "r²SCAN+rVV10", "program": "our DFT code", "energy_above_hull_meV_per_atom": 68, "magnetic_order": "none"}, "notes_on_the_results": {"notes": ["Part of Tl 6p lies far down, among the s bands, which pull its lower mark down to −12.6 eV, and can pull its centre too, which comes out at −3.59 eV, so neither is given as a value."]}, "run_times": {"this_property": ["Our DFT code, r²SCAN+rVV10 single point with density of states (4 atoms, 7×7×7 k-mesh, 15×15×15 k-mesh for the density of states): 29 s on 16 vCPUs (Intel Xeon)."]}}